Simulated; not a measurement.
{"formula": "YMg7Cu5", "space_group": "Imm2", "property": "electric field gradients and quadrupole couplings", "method": {"name": "r²SCAN", "program": "dft", "known_error": "In our tests on 74 crystals, 83 quadrupole couplings of various elements lay typically 10% from the measured ones, and within 25% four times in five, though small ones can be far off."}, "notes": ["The gradients are for atoms at rest. Vzz is the tensor's principal value of largest size. A coupling is the size of eQVzz/h, for the isotope's tabulated quadrupole moment Q (Stone, IAEA, INDC(NDS)-0833, 2021). A site's number counts its element's sites in the structure's order."], "caution": "Some of these results are doubtful; see the notes after them.", "structure": {"cell": {"a": 5.274, "b": 9.269, "c": 9.303}, "sites": [["Y", "2a", 0, 0, 0], ["Mg", "2a", 0, 0, 0.3257], ["Mg", "2a", 0, 0, 0.6437], ["Mg", "2b", 0, 0.5, 0.249], ["Mg", "4d", 0, 0.2967, 0.4776], ["Mg", "4d", 0, 0.3434, 0.9564], ["Cu", "2b", 0, 0.5, 0.6936], ["Cu", "8e", 0.244, 0.2411, 0.2172]], "relaxed_in": "r²SCAN", "starting_structure": "a calculated one from the Alexandria database"}, "values": {"sites": {"Y": {"Vzz_1e21_V_per_m2": 1.14, "asymmetry": 0.7}, "Mg1": {"Vzz_1e21_V_per_m2": 1.11, "asymmetry": 0.46, "isotope": "25Mg", "quadrupole_coupling_size_MHz": 5.34, "highest_NQR_line_MHz": 1.54}, "Mg2": {"Vzz_1e21_V_per_m2": 0.81, "asymmetry": 0.92, "isotope": "25Mg", "quadrupole_coupling_size_MHz": 3.89, "highest_NQR_line_MHz": 1.04}, "Mg3": {"Vzz_1e21_V_per_m2": 1.18, "asymmetry": 0.63, "isotope": "25Mg", "quadrupole_coupling_size_MHz": 5.68, "highest_NQR_line_MHz": 1.6}, "Mg4": {"Vzz_1e21_V_per_m2": -1.12, "asymmetry": 0.74, "isotope": "25Mg", "quadrupole_coupling_size_MHz": 5.38, "highest_NQR_line_MHz": 1.48}, "Mg5": {"Vzz_1e21_V_per_m2": -0.82, "asymmetry": 0.44, "isotope": "25Mg", "quadrupole_coupling_size_MHz": 3.94, "highest_NQR_line_MHz": 1.14}, "Cu1": {"Vzz_1e21_V_per_m2": -3.24, "asymmetry": 0.66, "Vzz_axis": "along b", "isotope": "63Cu", "quadrupole_coupling_size_MHz": 17.2, "highest_NQR_line_MHz": 9.21}, "Cu2": {"Vzz_1e21_V_per_m2": 2.78, "asymmetry": 0.61, "Vzz_axis": "at 83° to its shortest bond (to Cu)", "isotope": "63Cu", "quadrupole_coupling_size_MHz": 14.8, "highest_NQR_line_MHz": 7.85}}}, "ground_state": {"method": "r²SCAN", "program": "dft", "energy_above_hull_meV_per_atom": 51, "magnetic_order": "none"}, "notes_on_the_results": {"notes": ["By Löwdin's projections, Cu1's d orbitals hold 9.81 electrons, and dxy + dx²−y² − (dxz + dyz)/2 − dz² is 0.00, with z along the axis of Vzz; Cu2's d orbitals hold 9.83 electrons, and dxy + dx²−y² − (dxz + dyz)/2 − dz² is −0.01, with z along the axis of Vzz. These counts move charge from anions to cations, so they compare only between sites with like neighbours, and to about 0.03 electron. A positive imbalance makes Vzz more positive, but uneven p orbitals, which aren't counted, often outweigh it.", "At Y, Mg1, Mg2, Mg3, Mg4 and Mg5, a coarser mesh of k-points may change the gradient by up to a quarter, or by 0.04 × 10²¹ V/m² where it is small.", "Where the asymmetry is near 1, Vzz's sign and axis say little."]}, "run_times": {"this_property": ["r²SCAN single point with electric field gradients, 2 runs (13 atoms): 24 s (864 k-points) and 30 s (384 k-points) on 16 vCPUs.", "r²SCAN single point (13 atoms, 384 k-points): 23 s on 16 vCPUs (AMD EPYC).", "Together these used 21 vCPU-minutes."]}}